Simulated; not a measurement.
{"formula": "BaLaMn2S5", "space_group": "P4/mmm", "property": "band gap", "method": {"name": "HSE06, without phonons or spin–orbit coupling", "program": "dft", "known_error": "In our tests HSE06 left no gap in two magnets that are measured to have one of about 1 eV or more."}, "notes": ["The calculation keeps the crystal's symmetry, so it could miss a gap that needs orbitals or charges to order, or atoms to pair.", "The remaining notes are on the crystal's structure and ground state.", "Without a U, r²SCAN can turn an insulating sulfide or selenide with moments into a metal, as r²SCAN did GaV₄S₈ in our tests, though most such metals had no gap in HSE06 either.", "r²SCAN can give a metal moments that are too large, or that the real one lacks, and can choose the wrong order."], "caution": "The crystal's structure or ground state is in some doubt; see the notes after the results.", "structure": {"cell": {"a": 4.747, "c": 9.197}, "sites": [["Ba", "1a", 0, 0, 0], ["La", "1b", 0, 0, 0.5], ["Mn", "2h", 0.5, 0.5, 0.2543], ["S", "1c", 0.5, 0.5, 0], ["S", "4i", 0, 0.5, 0.3031]], "relaxed_in": "r²SCAN", "starting_structure": "a calculated one from the Open Quantum Materials Database"}, "values": {"band_gap_eV": 0.0}, "ground_state": {"method": "r²SCAN", "program": "dft", "energy_above_hull_meV_per_atom": 19, "band_gap_eV": 0.0, "magnetic_order": "antiferromagnetic"}, "notes_on_the_results": {"notes": ["The remaining notes are on the crystal's structure and ground state.", "The Mn ions lie on a symmetry axis and, by a rough count from the net moment, may have their d level partly filled, and no run started from a Jahn–Teller distortion that alternates from ion to ion. So r²SCAN could have missed a gap that needs such a distortion, or an order of the orbitals or charges."]}, "run_times": {"this_property": ["HSE06 single point with band energies, 2 runs (9 atoms, 64 k-points, bands at 5 k-points, spin-polarised): 56 to 59 s each on 16 vCPUs (AMD EPYC).", "PBEsol+U single point, 2 runs (9 atoms, 18 k-points, spin-polarised): 8 s each on 4 vCPUs (AMD EPYC).", "PBEsol+U search for the lowest filling of the orbitals (9 atoms, 18 k-points, spin-polarised, light settings): 12 s on 4 vCPUs (AMD EPYC).", "Together these used 33 vCPU-minutes."]}}